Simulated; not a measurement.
{"formula": "CaIn6Ga", "space_group": "P4/mmm", "property": "electric field gradients and quadrupole couplings", "method": {"name": "r²SCAN", "program": "dft", "known_error": "In our tests on 74 crystals, 83 quadrupole couplings of various elements lay typically 10% from the measured ones, and within 25% four times in five, though small ones can be far off."}, "notes": ["The gradients are for atoms at rest. Vzz is the tensor's principal value of largest size. A coupling is the size of eQVzz/h, for the isotope's tabulated quadrupole moment Q (Stone, IAEA, INDC(NDS)-0833, 2021). A site's number counts its element's sites in the structure's order.", "Spin–orbit coupling is left out, which can move the gradients at and beside In. In our tests it moved some heavy elements' by next to nothing, and Bi's in Bi₂Se₃ by over half.", "At Ca, In1 and In2, a coarser mesh of k-points may change the gradient by up to a quarter, or by 0.04 × 10²¹ V/m² where it is small."], "caution": "Some of these results are doubtful; see the notes after them.", "structure": {"cell": {"a": 6.864, "c": 4.294}, "sites": [["Ca", "1a", 0, 0, 0], ["In", "2f", 0, 0.5, 0], ["In", "4k", 0.2659, 0.2659, 0.5], ["Ga", "1c", 0.5, 0.5, 0]], "relaxed_in": "r²SCAN", "starting_structure": "a calculated one from the Alexandria database"}, "values": {"sites": {"Ca": {"Vzz_1e21_V_per_m2": -0.01}, "In1": {"Vzz_1e21_V_per_m2": -9.14, "asymmetry": 0.2, "isotope": "115In", "quadrupole_coupling_size_MHz": 171, "highest_NQR_line_MHz": 28.4}, "In2": {"Vzz_1e21_V_per_m2": 1.85, "asymmetry": 0.52, "isotope": "115In", "quadrupole_coupling_size_MHz": 34.5, "highest_NQR_line_MHz": 5.63}, "Ga": {"Vzz_1e21_V_per_m2": -3.8, "asymmetry": 0.0, "Vzz_axis": "along c", "isotope": "69Ga", "quadrupole_coupling_size_MHz": 15.7, "highest_NQR_line_MHz": 7.85}}}, "ground_state": {"method": "r²SCAN", "program": "dft", "energy_above_hull_meV_per_atom": 70, "magnetic_order": "none"}, "notes_on_the_results": {"notes": ["By Löwdin's projections, Ga's p orbital along the axis of Vzz holds 0.62 electrons, and the two across it 0.54 each on average. These counts move charge from anions to cations, so they compare only between sites with like neighbours, and to about 0.03 electron. In our tests an imbalance of under 0.2 electron followed the gradient poorly.", "At Ca the asymmetry comes out as 0.00, and 43Ca's coupling and highest NQR line as 0.0082 and 0.0018 MHz. Only Vzz is given as a value, and it shows only that the gradient is near zero, since in a metal so small a one may be mostly the k-mesh's noise."]}, "run_times": {"this_property": ["r²SCAN single point with electric field gradients (8 atoms, 1,944 k-points): 14 s on 16 vCPUs (AMD EPYC).", "r²SCAN single point with electric field gradients (8 atoms, 900 k-points): 26 s on 4 vCPUs (AMD EPYC).", "r²SCAN single point (8 atoms, 400 k-points): 20 s on 4 vCPUs (AMD EPYC).", "Together these used 6.8 vCPU-minutes."]}}